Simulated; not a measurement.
{"formula": "CdS", "space_group": "R3m", "property": "piezoelectric response", "method": {"name": "r²SCAN+rVV10, from the Berry phases and stresses of strained cells, the Born charges and the vibrations at Γ, at 0 K, with the response to a field in r²SCAN", "program": "dft", "known_error": "In our tests of r²SCAN on three crystals like wurtzite, d₃₃ was 2 to 20% from the measured one, and a soft crystal's coefficients, or those whose electrons' and atoms' parts largely cancel, can be much further off."}, "notes": ["The coefficients are the independent ones of one domain, in Voigt's notation, with x along a and y in the plane of a and b. e is for a held strain, and d for a free crystal. Both change sign in the inverted crystal.", "The remaining notes are on the crystal's structure and ground state.", "The gap in r²SCAN+rVV10 is typically 20 to 30% too narrow, by our tests."], "structure": {"cell": {"a": 4.141, "c": 30.343}, "sites": [["Cd", "3a", 0, 0, 0], ["Cd", "3a", 0, 0, 0.2221], ["Cd", "3a", 0, 0, 0.4444], ["S", "3a", 0, 0, 0.0836], ["S", "3a", 0, 0, 0.3057], ["S", "3a", 0, 0, 0.528]], "relaxed_in": "r²SCAN+rVV10", "starting_structure": "a calculated one from the Alexandria database"}, "values": {"largest_longitudinal_e_C_per_m2": 0.46, "largest_longitudinal_d_pC_per_N": 10.0, "largest_shear_d_pC_per_N": 15.9, "size_of_hydrostatic_d_pC_per_N": 0.2, "largest_longitudinal_g_mV_m_per_N": 115, "largest_thickness_coupling_k2_percent": 2.8, "largest_shear_thickness_coupling_k2_percent": 6.4, "largest_clamped_film_e31f_C_per_m2": 0.48, "largest_harvesting_figure_GPa": 2.8, "e_C_per_m2": {"e15": -0.21, "e22": 0.1, "e31": -0.25, "e33": 0.46}, "d_pC_per_N": {"d15": -14.8, "d22": 1.9, "d31": -5.1, "d33": 10.0}, "elastic_constants_GPa": {"C11": 86.1, "C12": 55.2, "C13": 47.7, "C33": 94.8, "C44": 13.7, "C14": 2.5}}, "ground_state": {"method": "r²SCAN+rVV10", "program": "dft", "energy_above_hull_meV_per_atom": 0, "magnetic_order": "none"}, "notes_on_the_results": {"notes": ["The longitudinal e is largest in size along c, at +0.46 C/m². Of that, −0.67 comes from the electrons with the atoms held, and +1.13 from the atoms' shifts, which follow the vibration at 231 cm⁻¹ (78% S and 22% Cd, by kinetic energy).", "A plate's most nearly longitudinal thickness vibration has a coupling k² of up to 2.8%, with the plate's normal along c. Along it, the static permittivity with the cell held is 9.0, and the stiffness against stretching is 95 GPa. A shear thickness vibration's k² is up to 6.4%, with the normal along (x, y, z) = (0.00, −0.54, 0.84). Its motion is along (x, y, z) = (0.00, 0.87, 0.49), with an e of 0.34 C/m² in size and a stiffness at zero field of 20.9 GPa. The static permittivity along that normal is 8.9.", "In a film that its substrate holds in the plane, the transverse coefficient e₃₁,f, which is the charge on its faces for a stretch in the plane, is up to 0.48 C/m² in size, with the film's normal along c. With that normal, e₃₁,f is −0.48 C/m² for any stretch in the plane. Of the −0.48, +0.67 comes from the electrons with the atoms held, and −1.15 from the atoms' shifts, which follow the vibration at 231 cm⁻¹ (78% S and 22% Cd, by kinetic energy). The harvesting figure e₃₁,f²/ε is up to 2.8 GPa, with the normal along c, where the film's relative permittivity is 9.3.", "In size, the largest longitudinal d is 10.0 pC/N, along c. The largest voltage coefficient g of a plate with electrodes on its faces, which is d over the free crystal's permittivity, both along its normal, is 115 mV m/N, along c. The largest shear coefficient of any cut is 15.9 pC/N in size, with the field along (x, y, z) = (0.00, −0.52, 0.86), and the shear in a plane that contains the field. The hydrostatic coefficient, which is the polarisation that an equal pressure on all sides gives, is 0.2 pC/N in size. For a field along the polar axis, in whichever sense gives the larger result, the least of the three principal strain coefficients is −5.1 pC/N."]}, "run_times": {"this_property": ["r²SCAN+rVV10 finite-difference Γ-point phonons with their ground state (6 atoms, 98 k-points): 19 s on 16 vCPUs (AMD EPYC).", "r²SCAN DFPT permittivity and Born charges with their ground state (6 atoms, 98 k-points, 784-point k-mesh for the density and further k-points of its own for the field's response): 83 s on 4 vCPUs (AMD EPYC).", "r²SCAN+rVV10 single point with Berry-phase polarisation (6 atoms, 8×8×8 k-mesh): 13 s on 4 vCPUs (AMD EPYC).", "r²SCAN+rVV10 single point with Berry-phase polarisation, 4 runs (6 atoms, 8×8×8 k-mesh): 11 to 15 s each on 16 vCPUs (AMD EPYC), summing to 53 s.", "Together these used 26 vCPU-minutes."]}}